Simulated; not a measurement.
{"formula": "CaZn5", "space_group": "Pnma", "property": "optical response and colour of a metal", "method": {"name": "r²SCAN", "program": "dft", "known_error": "In our tests on 21 metals, its reflectance near 633 nm missed the measured one by 4 percentage points in the median, but by 19 to 28 in copper, TiN and AuAl₂, and in an earlier test by 38 in VN."}, "notes": ["The spectrum is that of independent particles, without local fields or spin–orbit coupling. The free electrons' damping isn't calculated, but taken as 0.1 eV. The transitions between bands are smeared by 0.1 eV, and their lifetimes, which would smooth peaks and dips, are left out.", "A reflectance is a flat surface's at normal incidence, and the colour is that of its mirror reflection in daylight. They and ε are means over polarisations. The film is free-standing and has that mean ε, and the sunlight is AM1.5G. The sphere is far smaller than the wavelength, and a value for a range is a mean over photon energy. The dip is the lowest clear local minimum from 390 to 750 nm, and its place is only rough.", "The lowest plasmon is taken as the first energy at which ε₁ rises through zero with an ε₂ under 2, or under 5 if that zero is sharp. The strongest peak of energy loss can lie far higher. Over 8 eV ε₁ often grazes zero, so the plasmon can be many eV wide, and another zero could have counted. Its energy hasn't been tested against measurement."], "caution": "The crystal's structure or ground state is in some doubt; see the notes after the results.", "values": {"unscreened_plasma_energy_of_free_electrons_eV": 3.79, "least_unscreened_plasma_energy_over_polarisations_eV": 3.11, "polarisation_of_plasmon_and_onset": "along c", "lowest_plasmon_eV": 11.52, "interband_onset_eV": null, "reflectance_percent": {"450 nm": 63, "550 nm": 61, "633 nm": 61, "650 nm": 60}, "permittivity_at_633_nm": {"ε1": -3.2, "ε2": 29}, "dip_in_reflectance": {"wavelength_nm": 720, "reflectance_percent": 59}, "interband_ε2": {"0.5 eV": 82, "0.75 eV": 52, "1 eV": 34, "1.25 eV": 31, "1.5 eV": 27, "2 eV": 28, "3 eV": 16, "5 eV": 4.4}, "plasmonic_quality_−ε1/ε2_at_633_nm": 0.11, "colour_CIELAB": {"L*": 83, "a*": 1, "b*": -2, "C*": 2}, "sunlight_absorbed_by_an_opaque_piece_percent": 36, "daylight_through_a_10_nm_film_percent": 17, "width_of_hyperbolic_range_eV": 0.0, "absorption_of_a_small_sphere_in_water_um2_per_um3": {"400 to 700 nm": 12, "700 to 1350 nm": 4.7}, "mean_interband_ε2_from_800_to_2500_nm": 42}, "structure": {"cell": {"a": 12.825, "b": 5.112, "c": 6.496}, "sites": [["Ca", "4c", 0.0913, 0.25, 0.1612], ["Zn", "4c", 0.2804, 0.25, 0.8637], ["Zn", "4c", 0.2975, 0.25, 0.4804], ["Zn", "4c", 0.4746, 0.25, 0.9036], ["Zn", "8d", 0.1389, 0.4994, 0.6717]], "relaxed_in": "r²SCAN", "starting_structure": "a guess, made by putting other elements into another crystal's structure, and relaxing or resizing it with learned potentials"}, "ground_state": {"method": "r²SCAN", "program": "dft", "energy_above_hull_meV_per_atom": 16, "magnetic_order": "none"}, "notes_on_the_results": {"notes": ["The free electrons' plasma energy is 3.79 eV (3.1 along a, 3.9 along b and 4.3 along c). The plasmon is given for light polarised along c, where the crystal conducts best. With the transitions between bands, the lowest plasmon lies at 11.52 eV, where that polarisation's ε₁ rises through zero and ε₂, with the free electrons' part, is 0.61.", "For light polarised along c, the ε₂ of the transitions between bands is already over 1 at 0.3 eV, the lowest energy that is looked at, so no onset is given. A clear window, in which it stays under 1 just above the plasmon, is looked for only where the plasmon lies under 5 eV.", "At 633 nm, by axis, ε is 1.8 + 26i along a, −7.4 + 36i along b and −3.9 + 23i along c. Depending on the polarisation, it reflects 57% along a, 66% along b and 59% along c, a contrast of 10 points by the unrounded values.", "The absorption of a small sphere of it in water has no strong, clear peak between 0.5 and 5 eV, but rises to 110 μm² per μm³ by 5 eV. The sphere's plasmon needs ε₁ near −3.5 and a small ε₂.", "From 1.18 eV to 2.07 eV, ε₁ is negative for one polarisation and positive for another. But to count as hyperbolic it has to be larger in size than ε₂ in both, and no such range is 0.05 eV wide. Within that stretch it comes nearest at 1.52 eV, where ε is −5.3 + 27i along a, 10 + 30i along b and −10 + 24i along c.", "The remaining notes are on the crystal's structure and ground state.", "The crystal lies 16 meV per atom above another structure of this formula, one from the Materials Project in space group P6/mmm."]}, "run_times": {"this_property": ["r²SCAN single point with independent-particle optics (24 atoms, 168 k-points, 84-point k-mesh for the optics, 287 bands, k·p interpolation between the k-points): 1.8 min on 16 vCPUs (Intel Xeon)."]}}